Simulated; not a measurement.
{"formula": "Bi2MgO4", "space_group": "C2/m", "property": "surface energy and band edges", "of": {"face": "(3 1 -2)", "termination": "Bi, with O at 0.12 Å beneath it as cut"}, "method": {"name": "r²SCAN on a slab, with HSE06 for the band edges that are marked so", "program": "dft", "known_error": "In our tests on ten faces, ionisation energies were on average 0.4 eV off in HSE06 and 0.8 in r²SCAN, and up to 1.1 and 1.7 too low (MgO), and seven faces' affinities 0.3 and 0.4 eV off on average, and up to 0.9 and 1.2; the surface energy is untested."}, "notes": ["The band edges are the crystal's own, and leave out the face's states in the gap.", "The cut breaks 12.4 Bi–O (2.20 to 2.68 Å) and 4.1 Mg–O (2.21 Å) bonds per nm², for the two new faces together.", "The slab is bare and stoichiometric. A learned potential (PET-OMat) chose its cut and starting positions, from which r²SCAN relaxed it, with its middle held. A reconstruction may have been missed."], "caution": "The crystal's structure or ground state is in some doubt; see the notes after the results.", "structure": {"cell": {"a": 10.306, "b": 3.365, "c": 6.701, "beta": 115.17}, "sites": [["Bi", "4i", 0.2051, 0, 0.2265], ["Mg", "2c", 0, 0, 0.5], ["O", "4i", 0.1679, 0, 0.8056], ["O", "4i", 0.3779, 0, 0.5502]], "relaxed_in": "r²SCAN", "starting_structure": "a calculated one from the Materials Project", "slab": {"atoms": 56, "thickness_A": 17.4, "surface_cell": {"a": 6.7, "b": 7.21, "gamma": 94.0}}}, "values": {"surface_energy_J_per_m2": 0.47, "ionisation_energy_eV": 5.43, "electron_affinity_eV": 2.86, "ionisation_energy_hse06_eV": 5.87, "electron_affinity_hse06_eV": 2.64, "gap_at_face_eV": 2.47, "filled_surface_states_above_valence_top_eV": 0.1, "tensile_surface_stress_averaged_over_directions_N_per_m": 0.2, "outer_atoms_move_out_from_slab_middle_A": {"Bi": -0.12}}, "ground_state": {"method": "r²SCAN", "program": "dft", "energy_above_hull_meV_per_atom": 49, "magnetic_order": "none"}, "notes_on_the_results": {"notes": ["The values leave out spin–orbit coupling, which takes the crystal's gap from 2.57 to 2.49 eV, and can move both band edges.", "The remaining notes are on the crystal's structure and ground state.", "The crystal's relaxation began in space group C2/m with 14 atoms in the primitive cell, and ended within 0.03 Å of a smaller cell in that group.", "Another structure of this formula, one built by analogy with a form of MgSb₂O₄, in space group P4_2/mbc, lies 39 meV per atom below the crystal.", "Without spin–orbit coupling, a wide gap in r²SCAN of an oxide of Bi is typically within about 10% of the measured edge of absorption."]}, "run_times": {"this_property": ["The learned potential PET-OMat, first guess at the structure, which DFT may not use (7 atoms): 7 s on 4 vCPUs (Intel Xeon).", "The learned potential PET-OMat, screening and relaxations of candidate slabs, 3 runs (at most 128 atoms): from 33 s (1 face) to 3.0 min (15 faces) on 16 vCPUs (AMD EPYC), summing to 4.6 min.", "r²SCAN relaxation in a fixed cell, 6 runs (cell with vacuum): from 10 s (28 atoms, 15 k-points, 2 steps) to 37 s (56 atoms, 9 k-points, 8 steps) on 16 vCPUs (AMD EPYC), summing to 1.8 min.", "r²SCAN single point, 8 runs: from 7 s (7 atoms, 90 k-points) to 23 s (35 atoms, 4 k-points, cell with vacuum) on 4 vCPUs (AMD EPYC), summing to 2.0 min.", "r²SCAN single point, 4 runs (cell with vacuum): from 12 s (35 atoms, 9 k-points) to 14 s (28 atoms, 36 k-points) on 16 vCPUs (AMD EPYC), summing to 51 s.", "r²SCAN single point with band energies, 3 runs (cell with vacuum): from 19 s (28 atoms, 36 k-points, bands at 47 k-points) to 41 s (56 atoms, 9 k-points, bands at 20 k-points) on 16 vCPUs (AMD EPYC), summing to 89 s.", "r²SCAN single point with band energies, 2 runs (7 atoms, bands at 1 k-point): 6 s (72 k-points) and 7 s (108 k-points) on 4 vCPUs (AMD EPYC).", "HSE06 single point with band energies (7 atoms, 108 k-points, bands at 3 k-points): 15 s on 16 vCPUs (Intel Xeon).", "HSE06 single point, 3 runs (cell with vacuum): from 25 s (21 atoms, 16 k-points) to 28 s (21 atoms, 8 k-points) on 16 vCPUs (AMD EPYC), summing to 79 s.", "Together these used 2.9 vCPU-hours.", "These runs were for 3 cuts of its faces together."]}}